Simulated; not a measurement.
{"formula": "La4AgTe3", "space_group": "P2/c", "property": "plasma frequency and Fermi velocity", "method": {"name": "r²SCAN+rVV10", "program": "The DFT code and BoltzTraP2 26.3.1", "known_error": "In our tests on 28 metals, its plasma frequencies missed the measured ones by 13% in the median and were mostly too high, most of all in the magnets Fe and FeSn, at 1.7 and 2.6 times the measured."}, "notes": ["BoltzTraP2 interpolated the bands from 2212 irreducible k-points. The sums over the Fermi surface are at 300 K, without spin–orbit coupling. The plasma frequency is Drude's, unscreened. All electrons are taken to have one mean free path λ, which isn't calculated. Correlations that make electrons heavier are left out."], "structure": {"cell": {"a": 7.94, "b": 9.081, "c": 7.795, "beta": 109.45}, "sites": [["Ag", "2e", 0, 0.1244, 0.25], ["La", "4g", 0.2454, 0.3712, 0.4975], ["La", "4g", 0.2433, 0.1217, 1.0006], ["Te", "2e", 0, 0.6246, 0.25], ["Te", "2f", 0.5, 0.3773, 0.25], ["Te", "2f", 0.5, 0.8745, 0.25]], "relaxed_in": "r²SCAN+rVV10", "starting_structure": "a calculated one from the Alexandria database"}, "values": {"plasma_frequency_eV": 1.82, "rms_fermi_velocity_1e5_m_per_s": 2.2, "resistivity_times_mean_free_path_1e-16_ohm_m2": 35.0, "lowest_plasma_frequency_eV": 1.49, "highest_plasma_frequency_eV": 2.2, "resistivity_times_mean_free_path_along_best_axis_1e-16_ohm_m2": 25.4, "resistivity_times_mean_free_path_along_worst_axis_1e-16_ohm_m2": 50.2}, "ground_state": {"method": "r²SCAN+rVV10", "program": "dft", "energy_above_hull_meV_per_atom": 39, "magnetic_order": "none"}, "notes_on_the_results": {"notes": ["The plasma frequency is 2.20 eV at 15° from [10−1], 1.69 at 16° from [101] and 1.49 along b, with a root mean square of 1.82. On their own k-mesh, these sums have 0.87 states per eV and atom at the Fermi level.", "The resistivity times λ is 25.4 × 10⁻¹⁶ Ω m² at 12° from a, 38.1 at 12° from the normal to the ab plane and 50.2 along b, with a harmonic mean of 35.0."]}, "run_times": {"this_property": ["r²SCAN+rVV10 single point with band energies, 10 runs (16 atoms, 90 k-points): from 26 s (bands at 50 k-points) to 2.7 min (bands at 1,106 k-points) on 16 vCPUs, summing to 16 min.", "BoltzTraP2, band interpolation and Boltzmann transport, 5 runs (16 atoms, 8 bands): from 2 s (50 irreducible k-points) to 19 s (2,212 irreducible k-points) on 4 vCPUs (Intel Xeon), summing to 30 s.", "Together these used 4.3 vCPU-hours."]}}